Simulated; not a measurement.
{"formula": "BaSrIr", "space_group": "P2_1/m", "property": "Mössbauer parameters", "of": {"nucleus": "193Ir"}, "method": {"name": "r²SCAN+rVV10", "program": "our DFT code", "known_error": "In our tests its isomer shifts missed 7 measured ones by 0.12 mm/s on average, of a range of 2.5, but none was in an alloy."}, "notes": ["The parameters are for atoms at rest. They are calculated with harder PAW data than usual. Velocities are for the γ ray of 73 keV. The splitting has the sign of eQVzz, for the ground level's tabulated quadrupole moment Q of +751 mb (Stone, IAEA, INDC(NDS)-0833, 2021).", "The hyperfine field rests on the calculated magnetic order, leaves out its orbital and dipolar parts, which can be as large, and isn't given as a value. It has hardly been tested at this nucleus, and may be several times off.", "The isomer shift is against Ir metal, from the density at the nucleus by a straight line that is fitted to the measured shifts of 7 sites. So few sites make the known error itself unsure, and five of them are complex ions, which we calculated in salts of our own choice. We have compared this nucleus's splitting with measurement in only one oxide, where they agreed.", "Spin–orbit coupling is left out, which can move the gradients at and beside Ir. In our tests it moved some heavy elements' by next to nothing, and Bi's in Bi₂Se₃ by over half.", "In our repeats, our DFT code's and VASP's largest splittings of this nucleus differed by over a quarter in 8 of 34 crystals."], "caution": "Some of these results are doubtful; see the notes after them.", "structure": {"cell": {"a": 5.976, "b": 4.569, "c": 9.015, "beta": 103.25}, "sites": [["Ba", "2e", 0.1941, 0.25, 0.3224], ["Sr", "2e", 0.3499, 0.25, 0.849], ["Ir", "2e", 0.9293, 0.25, 0.9844]], "relaxed_in": "r²SCAN+rVV10", "starting_structure": "a calculated one from the Alexandria database"}, "values": {"sites": {"Ir": {"isomer_shift_mm_per_s": 2.39, "contact_hyperfine_field_T": null}}}, "ground_state": {"method": "r²SCAN+rVV10", "program": "our DFT code", "energy_above_hull_meV_per_atom": 43, "magnetic_order": "ferromagnetic", "kind_of_order_is_decided_in_this_method": false}, "notes_on_the_results": {"notes": ["The run for the nuclei lost most of the crystal's weak moments, so its values aren't those of the magnetic state.", "At Ir the calculation gives a contact hyperfine field of zero.", "By Löwdin's projections, Ir's d orbitals hold 8.01 electrons, and dxy + dx²−y² − (dxz + dyz)/2 − dz² is −0.20, with z along the axis of Vzz. These counts move charge from anions to cations, so they compare only between sites with like neighbours, and to about 0.03 electron. A positive imbalance makes Vzz more positive, but uneven p orbitals, which aren't counted, often outweigh it.", "The remaining notes are on the crystal's structure and ground state.", "The magnetic order is undecided, since a rougher run with opposed spins, which are slight within the atomic spheres, ended near or below parallel spins and wasn't followed up. DFT often gives a metal weak moments that the real one lacks, so this one's may not be real."]}, "run_times": {"this_property": ["Our DFT code, r²SCAN+rVV10 single point with electric field gradients, 2 runs (6 atoms, spin-polarised, 800 eV cutoff): 11 min (756 k-points) and 15 min (1,638 k-points) on 16 vCPUs (AMD EPYC).", "Our DFT code, r²SCAN+rVV10 single point, 2 runs (6 atoms, 392 k-points, spin-polarised): 65 to 97 s each on 16 vCPUs (AMD EPYC).", "Together these used 7.6 vCPU-hours."]}}